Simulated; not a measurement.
{"property": "adsorption energy", "adsorbate": "aniline", "adsorbate_name": "aniline", "adsorbate_formula": "C6H7N", "surface": "bare tetragonal SrTiO₃(001), TiO₂-ended", "series": ["Adsorption of aniline on bare TiO₂ and SrTiO₃, changing the form and face"], "definition": "The energy of the slab with one adsorbate, less those of the relaxed clean slab and the free adsorbate, so that a negative one means binding. It has no zero-point, thermal or spin–orbit term.", "method": "Plane-wave PAW DFT, with a dipole correction and Gaussian smearing of 0.01 eV, extrapolated to none. r²SCAN+rVV10 relaxed the slabs at a cutoff of 570 eV with a shifted 2×2 mesh. rev-vdW-DF2, RPBE-D3, HSE06-D3 and ωB97M-V are self-consistent single points on those structures, at 510 eV (570 for ωB97M-V). D3 is the dftd3 library's, with zero damping for RPBE and Becke–Johnson damping for HSE06. The free adsorbate is in a box, at Γ, relaxed from a conformer that the learned potential OrbMol chose. The DFT code's cutoffs are the middle of a smooth edge, and its single points have its search for lower electronic states. The slab's runs have no spin, and that with the adsorbate was tested for a magnetic state.", "slab": "The slab was cut from the bulk crystal, with 5 planes, of which the lowest 2 are held. Its back is bare and relaxed. Its cell has 24 Ti, 64 O and 16 Sr, and one adsorbate on one side, which is 0.83 per nm².", "search": "The learned potential PET-MAD with D3 and another learned potential proposed poses from 240 starts and 64 further moves. DFT took a few steps in 10 trials, and went on to relax 5. The search was for the whole molecule, and didn't look for its reactions, whose products may lie much lower. Starts were put in contact, so a barrier may lie between the gas and a structure here.", "known_errors": "Against 25 measured energies of small molecules on bare MgO, TiO₂ and ZnO, r²SCAN+rVV10 passed our check. It missed them by 0.12 eV on average (20% of their mean), always binding too strongly, and changes between like cases by 0.08 eV (23%). The other methods' errors in the energies were 9% in rev-vdW-DF2, 17% in RPBE-D3, 24% in HSE06-D3 and 19% in ωB97M-V. In 76 adsorptions of molecules on silicon and, less often, its oxide and nitride, mostly weak ones, the mean differences from our values corrected to CCSD(T) were 8% (0.05 eV) for r²SCAN+rVV10, 10% for rev-vdW-DF2, 12% for ωB97M-V, 15% for RPBE-D3 and 17% for HSE06-D3. In 70 random cases, two searches that were at least as thorough as this one differed by over 0.05 eV in five (by up to 1.2 eV, or about 50%), and in a sixth only one of them found a minimum with the molecule whole. So a lower structure is missed in a few per cent or more. In 25 cases, 1.3 to 2 times the area moved the energy by 0.02 eV on average (1%), and 0.19 at most. In 27 cases on nine crystalline faces, a slab half as thick again moved it by 0.01 eV on average (1%) and 0.08 at most, but on rutile TiO₂(110) the thickness moved it by up to 0.3 eV (12%).", "notes": ["This slab is the plain cut of the crystal's low-temperature form, and leaves out any reconstruction of the real face."], "adsorption_energy_eV": {"r²SCAN+rVV10": -1.52, "rev-vdW-DF2": -1.32, "RPBE-D3": -1.35, "HSE06-D3": -1.71, "ωB97M-V": -1.64}, "agreement": "The 5 functionals agree on the sign. They span 0.39 eV, or 26% of r²SCAN+rVV10's value.", "log10_of_the_desorption_rate_per_s": {"about": "Only an estimate, which takes the binding energy for the barrier. Its prefactor of 1e16 per second is assumed, and could be off by two or three powers of ten. Each 0.1 eV of error in the energy is about another, and r²SCAN+rVV10 mostly binds too strongly, so the true rate is probably higher, and may lie outside the range. A reaction may come first.", "150 °C": {"r²SCAN+rVV10": -2, "range_over_the_functionals": [-4, 0]}, "300 °C": {"r²SCAN+rVV10": 3, "range_over_the_functionals": [1, 4]}}, "in_r²SCAN+rVV10": {"geometry": {"about": "A bond here is a distance within 0.4 Å of the sum of two covalent radii, or 0.3 Å with H.", "binding": "Its N is bonded to 1 Ti of the surface.", "bonds_to_the_surface": {"adsorbate N (which had bonds to 1 C and 2 H) to surface Ti (which had bonds to 5 O)": {"ang": [2.29], "bond_index_ICOBI": [0.29]}}, "height_of_its_lowest_N_over_the_outermost_O_and_Ti_ang": 2.26, "its_most_changed_bonds_free_and_adsorbed_ang": {"C–N": [[1.39, 1.422]], "C–C": [[1.399, 1.387], [1.386, 1.392], [1.386, 1.392], [1.39, 1.395]]}, "angles_free_and_adsorbed_deg": {"at its bonded N": [[112.3, 115.4, 115.4], [109.9, 112.9, 112.9]]}, "largest_move_in_the_slab_but_for_H_ang": {"O": 0.18}, "shortest_distance_to_its_periodic_images_ang": 5.85}, "parts_of_the_energy_eV": {"straining_the_slab": 0.15, "straining_the_adsorbate": 0.03, "between_its_periodic_images_without_the_slab": 0.0, "joining_the_two_in_those_shapes": -1.7}, "rVV10's_term_within_the_whole_eV": -0.46, "bader_charges_e": {"net_on_the_adsorbate's_atoms": 0.1, "at_its_closest_bonds_before_and_after": {"adsorbate N (which had bonds to 1 C and 2 H)": [-1.15, -1.17], "surface Ti (which had bonds to 5 O)": [2.29, 2.3]}}, "dipole_of_the_free_adsorbate_debye": 1.7, "shift_of_the_vacuum_level_on_adsorption_eV": -0.72, "other_relaxed_structures": [{"binding": "1 of its C is bonded to 1 Ti of the surface. It donates 1 hydrogen bond.", "closest_bonds": ["adsorbate C (which had bonds to 2 C and 1 H) to surface Ti (which had bonds to 5 O), 2.57 Å"], "energy_from_the_same_zero_eV": -0.99}], "structure": {"about": "In Å, from the slab's nearest atom, with z along the outward normal.", "cell_ang": [[11.005, 0.0, 0.0], [0.0, 11.005, 0.0], [0.0, 0.0, 29.0]], "adsorbate": ["N 0.37 0.21 2.25", "C 0.96 1.44 2.65", "C 2.35 1.58 2.56", "C 2.93 2.82 2.83", "C 2.14 3.91 3.19", "C 0.76 3.75 3.29", "C 0.17 2.52 3.02", "H -0.53 0.04 2.68", "H 0.98 -0.59 2.40", "H 2.96 0.75 2.25", "H 4.01 2.93 2.74", "H 2.59 4.88 3.37", "H 0.14 4.58 3.57", "H -0.90 2.41 3.06"], "nearest_atoms_of_the_slab": ["Ti 0.00 0.00 0.00", "O 1.54 -1.40 0.05", "O 4.29 1.38 0.03", "O 1.54 1.38 -0.17", "Ti 2.77 2.75 -0.06", "O 4.28 4.15 0.04", "O -1.22 1.39 0.01", "O -1.23 -1.36 0.08", "O 1.51 4.11 -0.02", "O 4.28 -1.36 0.05", "O -1.23 4.14 0.05", "Ti 5.53 -0.01 -0.08", "Ti -2.73 2.77 -0.08", "Ti 2.79 -2.76 -0.07", "Ti 0.03 5.50 -0.07"]}}, "orbital_levels_from_the_vacuum_eV": {"about": "A thin slab's edges differ from a thick crystal's, and may be those of either face. An empty level within 1.2 eV of the vacuum is left out.", "r²SCAN+rVV10": {"clean_slab_over_the_whole_zone": {"highest_filled": -5.5, "lowest_empty": -3.78}, "free_adsorbate": {"highest_filled": -5.13}, "clean_slab_on_the_mesh": {"highest_filled": -5.65, "lowest_empty": -3.76}, "with_the_adsorbate_on_the_mesh": {"highest_filled": -4.94, "lowest_empty": -3.05, "shares_of_those_on_the_adsorbate": [0.0, 0.0]}}, "HSE06": {"clean_slab_over_the_whole_zone": {"highest_filled": -6.16, "lowest_empty": -3.3}, "free_adsorbate": {"highest_filled": -5.62}, "clean_slab_on_the_mesh": {"highest_filled": -6.31, "lowest_empty": -3.28}, "with_the_adsorbate_on_the_mesh": {"highest_filled": -5.61, "lowest_empty": -2.57, "shares_of_those_on_the_adsorbate": [0.0, 0.0]}}}, "runs_below": "They are those on the slab with its adsorbate, and any that ran out of memory. The references' had like inputs, and are left out with their warnings. The first steps were stopped after six on purpose, which the DFT code can call a failure.", "run_times": ["relaxations with a learned potential, and not DFT (118 atoms): 33 s on one shared H100.", "search for poses with the learned potential PET-MAD-S 1.6.0 and D3 (118 atoms): 1,884 s on 16 vCPUs (AMD EPYC).", "r²SCAN+rVV10 first steps from several poses in the DFT code, 3 runs (118 atoms): 382 to 1,270 s each on 8 vCPUs (AMD EPYC, Intel Xeon).", "r²SCAN+rVV10 relaxation, 5 runs (118 atoms): 885 to 1,432 s each on 8 vCPUs (AMD EPYC, Intel Xeon).", "r²SCAN+rVV10 single point, 3 runs (118 atoms): 498 to 1,317 s each on 16 vCPUs (AMD EPYC, Intel Xeon).", "rev-vdW-DF2 and RPBE single points (118 atoms): 235 s on 8 vCPUs (Intel Xeon).", "HSE06 single point (118 atoms): 2,028 s on 16 vCPUs (Intel Xeon).", "ωB97M-V single point (118 atoms): 5,596 s on 16 vCPUs (Intel Xeon).", "run in the DFT code that needed more memory, 2 runs: 543 to 764 s each on 8 vCPUs (AMD EPYC)."]}